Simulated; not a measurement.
{"formula": "MnS2", "space_group": "Pa-3", "property": "infrared spectrum", "method": {"name": "r²SCAN, from the harmonic vibrations at Γ and the Born charges, with those charges from Berry phases, and with the electronic permittivity in PBEsol+U (U = 3.9 eV on Mn)", "program": "dft", "known_error": "In our tests of r²SCAN on 200 measured infrared and Raman lines of 41 crystals, half of the frequencies were within 1.6% and nine in ten within 7%, soft ones worst, but no intensity was compared with a measurement; none of those tests was on a magnet."}, "notes": ["By symmetry, the optical modes are Ag + Eg + 3Tg, seen in Raman spectra alone; 5Tu, seen in infrared spectra alone; and 2Au + 2Eu, seen in neither.", "Only a few kinds of bond are examined in naming a mode's motion, so it may also stretch others.", "The magnetic order has less symmetry than the atoms, and the modes are averaged over its domains, so any splitting that it causes is left out.", "The lines are at their harmonic, transverse frequencies. Stability away from Γ wasn't calculated. Intensities are areas, averaged over directions and for a mole of the formula as it's written. A relative one has the largest as 100, and is null where symmetry forbids the line. Only the main shares of the kinetic energy are given.", "The remaining notes are on the crystal's structure and ground state.", "A real form can lie above another if it is made at high pressure or temperature. DFT can also misrank two forms, as r²SCAN puts rutile above anatase, and hcp Co above bcc.", "r²SCAN can choose the wrong magnetic order, or give one to a crystal that really has none."], "caution": "Some of these results are doubtful; see the notes after them.", "structure": {"cell": {"a": 6.056}, "sites": [["Mn", "4a", 0, 0, 0], ["S", "8c", 0.4004, 0.4004, 0.4004]], "relaxed_in": "r²SCAN", "starting_structure": "a measured one from the Crystallography Open Database"}, "values": {"infrared_active_lines": 5, "strongest_line_cm-1": 184, "its_intensity_km_per_mol": 368, "total_intensity_km_per_mol": 676, "highest_polar_longitudinal_frequency_cm-1": 263, "lines": [{"frequency_cm-1": 92, "symmetry": "Eu", "relative_intensity": null, "raman_active": false, "kinetic_energy": "Mn 72%, S 28%"}, {"frequency_cm-1": 95, "symmetry": "Tu", "relative_intensity": 0, "raman_active": false, "kinetic_energy": "Mn 73%, S 27%"}, {"frequency_cm-1": 117, "symmetry": "Au", "relative_intensity": null, "raman_active": false, "kinetic_energy": "Mn 61%, S 39%"}, {"frequency_cm-1": 132, "symmetry": "Tu", "relative_intensity": 6, "raman_active": false, "kinetic_energy": "Mn 68%, S 32%"}, {"frequency_cm-1": 184, "symmetry": "Tu", "relative_intensity": 100, "raman_active": false, "kinetic_energy": "Mn 65%, S 35%", "motion": "stretches Mn–S"}, {"frequency_cm-1": 193, "symmetry": "Au", "relative_intensity": null, "raman_active": false, "kinetic_energy": "S 61%, Mn 39%", "motion": "shifts S₂ groups"}, {"frequency_cm-1": 212, "symmetry": "Tu", "relative_intensity": 59, "raman_active": false, "kinetic_energy": "S 68%, Mn 32%", "motion": "shifts S₂ groups"}, {"frequency_cm-1": 222, "symmetry": "Eu", "relative_intensity": null, "raman_active": false, "kinetic_energy": "S 72%, Mn 28%", "motion": "shifts S₂ groups"}, {"frequency_cm-1": 228, "symmetry": "Tg", "relative_intensity": null, "raman_active": true, "kinetic_energy": "S 100%", "motion": "turns S₂ groups"}, {"frequency_cm-1": 243, "symmetry": "Tu", "relative_intensity": 19, "raman_active": false, "kinetic_energy": "S 85%, Mn 15%", "motion": "shifts S₂ groups"}, {"frequency_cm-1": 244, "symmetry": "Eg", "relative_intensity": null, "raman_active": true, "kinetic_energy": "S 100%", "motion": "turns S₂ groups"}, {"frequency_cm-1": 255, "symmetry": "Tg", "relative_intensity": null, "raman_active": true, "kinetic_energy": "S 100%", "motion": "turns S₂ groups"}, {"frequency_cm-1": 477, "symmetry": "Tg", "relative_intensity": null, "raman_active": true, "kinetic_energy": "S 100%", "motion": "stretches S–S"}, {"frequency_cm-1": 478, "symmetry": "Ag", "relative_intensity": null, "raman_active": true, "kinetic_energy": "S 100%", "motion": "stretches S–S"}]}, "ground_state": {"method": "r²SCAN", "program": "dft", "energy_above_hull_meV_per_atom": 64, "magnetic_order": "antiferromagnetic"}, "notes_on_the_results": {"notes": ["HSE06 gave no electronic permittivity. The response to a field didn't converge with the k-points of our usual mesh, and no finer one was run. So PBEsol stood in for HSE06, with a U of 3.9 eV on Mn. In our tests PBEsol+U's value was 8 to 34% above HSE06's in seven magnets, and 81% in one with a narrow gap, so it doesn't compare well with another crystal's in HSE06.", "The Born charges, as means over directions and each element's atoms, are 2.55 for Mn and −1.28 for S. A line's dipole needn't follow from the mean Born charges, since their principal values run from −1.56 to −0.70 for S. A flat surface's strongest phonon polariton, at which the permittivity is −1, lies at 259 cm⁻¹, and most of its motion is that of lines of higher frequency than the one at 184 cm⁻¹.", "The remaining notes are on the crystal's structure and ground state.", "The crystal lies 64 meV per atom above another structure of this formula, one built by analogy with a form of VS₂, in space group P-3m1.", "In its magnetic order, a distortion shifts atoms by up to 0.02 Å, which is averaged out in the structure that is given.", "Without a U, the gap in r²SCAN of a compound with moments on an open d shell can be several times too narrow."]}, "run_times": {"this_property": ["r²SCAN finite-difference Γ-point phonons with their ground state (24 atoms, 48 k-points, spin-polarised): 19 min on 16 vCPUs (AMD EPYC).", "r²SCAN single point with Berry-phase polarisation, 19 runs (24 atoms, 108 k-points, spin-polarised): 2.6 to 5.6 min each on 16 vCPUs (AMD EPYC), summing to 91 min.", "HSE06 single point (24 atoms, 18 k-points, spin-polarised): 79 s on 16 vCPUs (AMD EPYC).", "HSE06 DFPT permittivity and Born charges with their ground state (24 atoms, 18 k-points, spin-polarised): 45 min on 32 vCPUs (AMD EPYC).", "PBEsol+U single point (24 atoms, 24 k-points, spin-polarised): 22 s on 4 vCPUs (AMD EPYC).", "PBEsol+U single point (24 atoms, 100 k-points, spin-polarised): 17 s on 16 vCPUs (AMD EPYC).", "PBEsol+U single point with band energies, 3 runs (24 atoms, 100 k-points, spin-polarised): from 29 s (bands at 26 k-points) to 41 s (bands at 45 k-points) on 16 vCPUs (AMD EPYC), summing to 1.9 min.", "PBEsol+U DFPT permittivity and Born charges with their ground state, 2 runs (24 atoms, spin-polarised): 3.0 min (18 k-points) and 8.4 min (48 k-points, 256-point k-mesh for the field's response in a reduced basis) on 16 vCPUs (AMD EPYC).", "Together these used 57 vCPU-hours."]}}